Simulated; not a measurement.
{"formula": "CaLaRu2Si2", "space_group": "P4mm", "property": "plasma frequency and Fermi velocity", "method": {"name": "r²SCAN", "program": "The DFT code and BoltzTraP2 26.3.1", "known_error": "In our tests on 28 metals, its plasma frequencies missed the measured ones by 13% in the median and were mostly too high, most of all in the magnets Fe and FeSn, at 1.7 and 2.6 times the measured."}, "notes": ["BoltzTraP2 interpolated the bands from 165 irreducible k-points. The sums over the Fermi surface are at 300 K, without spin–orbit coupling. The plasma frequency is Drude's, unscreened. All electrons are taken to have one mean free path λ, which isn't calculated. Correlations that make electrons heavier are left out."], "values": {"plasma_frequency_eV": 2.85, "rms_fermi_velocity_1e5_m_per_s": 3.32, "resistivity_times_mean_free_path_1e-16_ohm_m2": 21.8, "lowest_plasma_frequency_eV": 2.81, "highest_plasma_frequency_eV": 2.92, "resistivity_times_mean_free_path_along_best_axis_1e-16_ohm_m2": 20.5, "resistivity_times_mean_free_path_along_worst_axis_1e-16_ohm_m2": 22.5}, "structure": {"cell": {"a": 4.263, "c": 6.852}, "sites": [["Ca", "1a", 0, 0, 0], ["La", "1b", 0.5, 0.5, 0.3644], ["Ru", "2c", 0.5, 0, 0.6888], ["Si", "1a", 0, 0, 0.5209], ["Si", "1b", 0.5, 0.5, 0.8521]], "relaxed_in": "r²SCAN", "starting_structure": "a calculated one from the Open Quantum Materials Database"}, "ground_state": {"method": "r²SCAN", "program": "dft", "energy_above_hull_meV_per_atom": 1, "magnetic_order": "none"}, "notes_on_the_results": {"notes": ["The plasma frequency is 2.81 eV in the ab plane and 2.92 along c, with a root mean square of 2.85. On their own k-mesh, these sums have 0.58 states per eV and atom at the Fermi level.", "The resistivity times λ is 22.5 × 10⁻¹⁶ Ω m² in the ab plane and 20.5 along c, with a harmonic mean of 21.8."]}, "run_times": {"this_property": ["r²SCAN single point with band energies, 2 runs (6 atoms, 384 k-points): 15 s (bands at 165 k-points) and 16 s (bands at 72 k-points) on 4 vCPUs (AMD EPYC).", "r²SCAN single point with band energies (6 atoms, 384 k-points, bands at 320 k-points): 10 s on 16 vCPUs (AMD EPYC).", "BoltzTraP2, band interpolation and Boltzmann transport, 2 runs (6 atoms, 5 bands): 3 s (72 irreducible k-points) and 4 s (165 irreducible k-points) on 4 vCPUs (AMD EPYC).", "Together these used 5.2 vCPU-minutes."]}}